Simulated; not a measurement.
{"formula": "HoMg2", "space_group": "P6_3/mmc", "property": "electric field gradients and quadrupole couplings", "method": {"name": "r²SCAN", "program": "our DFT code", "known_error": "In our tests on 74 crystals, 83 quadrupole couplings of various elements lay typically 10% from the measured ones, and within 25% four times in five, though small ones can be far off."}, "notes": ["The gradients are for atoms at rest. Vzz is the tensor's principal value of largest size. A coupling is the size of eQVzz/h, for the isotope's tabulated quadrupole moment Q (Stone, IAEA, INDC(NDS)-0833, 2021). A site's number counts its element's sites in the structure's order.", "In our tests on five metals of lanthanides with 4f in the core, each relaxed in both codes, our DFT code's and VASP's gradients at atoms other than the lanthanide and Pt differed by up to a quarter, and small ones and their asymmetries by more.", "Any hyperfine field from the 4f moments of Ho is left out.", "The remaining notes are on the crystal's structure and ground state.", "Ho is calculated as trivalent, with its 4f electrons held in the core, so their moment and levels are left out. Its PAW file is pslibrary's, regenerated with an added f projector that was set by agreement with VASP."], "values": {"sites": {"Ho": {"Vzz_1e21_V_per_m2": null}, "Mg1": {"Vzz_1e21_V_per_m2": 0.42, "asymmetry": 0.0, "Vzz_axis": "along c", "isotope": "25Mg", "quadrupole_coupling_size_MHz": 2.03, "highest_NQR_line_MHz": 0.61}, "Mg2": {"Vzz_1e21_V_per_m2": 0.68, "asymmetry": 0.04, "Vzz_axis": "at right angles to c", "isotope": "25Mg", "quadrupole_coupling_size_MHz": 3.28, "highest_NQR_line_MHz": 0.983}}}, "structure": {"cell": {"a": 6.02, "c": 9.766}, "sites": [["Ho", "4f", "1/3", "2/3", 0.0644], ["Mg", "2a", 0, 0, 0], ["Mg", "6h", 0.8291, 0.6582, 0.25]], "relaxed_in": "r²SCAN", "starting_structure": "a calculated one from the Materials Project"}, "ground_state": {"method": "r²SCAN", "program": "our DFT code", "energy_above_hull_meV_per_atom": 0, "magnetic_order_without_4f_moments": "none"}, "notes_on_the_results": {"notes": ["In 10²¹ V/m², Vzz comes out as +0.59 (asymmetry 0.00) at Ho. That isn't given as a value, since the 4f electrons are frozen as a round shell, which leaves out their own gradient."]}, "run_times": {"this_property": ["Our DFT code, r²SCAN single point with electric field gradients (12 atoms, 847 k-points): 6 s on 16 vCPUs (AMD EPYC).", "Our DFT code, r²SCAN single point with electric field gradients (12 atoms, 320 k-points): 14 s on 4 vCPUs (AMD EPYC).", "Together these used 2.5 vCPU-minutes."]}}